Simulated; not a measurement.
{"formula": "Mg10Ir19B16", "space_group": "I-43m", "property": "Mössbauer parameters", "of": {"nucleus": "193Ir"}, "method": {"name": "r²SCAN", "program": "dft", "known_error": "These runs use's own PAW data, which differ from the ground state's."}, "notes": ["Spin–orbit coupling is left out, which can move the gradients at and beside Ir. In our tests it moved some heavy elements' by next to nothing, and Bi's in Bi₂Se₃ by over half.", "Where the asymmetry is near 1, the signs and Vzz's axis say little."], "structure": {"cell": {"a": 10.568}, "sites": [["Mg", "8c", 0.1676, 0.1676, 0.1676], ["Mg", "12e", 0.3459, 0, 0], ["Ir", "2a", 0, 0, 0], ["Ir", "12d", 0.25, 0.5, 0], ["Ir", "24g", 0.2481, 0.2481, 0.4304], ["B", "8c", 0.3886, 0.3886, 0.3886], ["B", "24g", 0.1634, 0.1634, 0.5879]], "relaxed_in": "r²SCAN", "starting_structure": "a calculated one from the Materials Project"}, "values": {"sites": {"Ir1": {"isomer_shift_mm_per_s": 2.54, "quadrupole_splitting_mm_per_s": 0}, "Ir2": {"isomer_shift_mm_per_s": 0.02, "quadrupole_splitting_mm_per_s": 5.03, "Vzz_1e21_V_per_m2": 32.6, "asymmetry": 0, "Vzz_axis": "along ⟨100⟩"}, "Ir3": {"isomer_shift_mm_per_s": 0.37, "quadrupole_splitting_mm_per_s": 5.16, "Vzz_1e21_V_per_m2": 29.5, "asymmetry": 0.92, "Vzz_axis": "along ⟨111⟩"}}, "mean_isomer_shift_mm_per_s": 0.37}, "ground_state": {"method": "r²SCAN", "program": "dft", "energy_above_hull_meV_per_atom": 0, "magnetic_order": "none"}, "notes_on_the_results": {"notes": ["The parameters are for atoms at rest. Velocities are for the γ ray of 73 keV. The splitting has the sign of eQVzz, for the ground level's tabulated quadrupole moment Q of +751 mb (Stone, IAEA, INDC(NDS)-0833, 2021). A site's number counts its element's sites in the structure's order.", "By Löwdin's projections in the DFT code, Ir1's d orbitals hold 7.88 electrons; Ir2's d orbitals hold 7.97 electrons, and dxy + dx²−y² − (dxz + dyz)/2 − dz² is −0.36, with z along the axis of Vzz; Ir3's d orbitals hold 8.01 electrons, and dxy + dx²−y² − (dxz + dyz)/2 − dz² is −0.31, with z along the axis of Vzz. These counts move charge from anions to cations, so they compare only between sites with like neighbours, and to about 0.03 electron. A positive imbalance makes Vzz more positive, but uneven p orbitals, which aren't counted, often outweigh it.", "The isomer shift is against Ir metal, from the density at the nucleus by a straight line that is fitted to the measured shifts of 7 sites. So few sites make the known error itself unsure, and five of them are complex ions, which we calculated in salts of our own choice."]}, "run_times": {"this_property": ["r²SCAN single point with electric field gradients (45 atoms, 6×6×6 k-mesh): 75 s on 4 vCPUs (Intel Xeon).", "r²SCAN single point with electric field gradients on a coarser k-mesh as a check (45 atoms, 5×5×5 k-mesh): 2.3 min on 4 vCPUs (Intel Xeon).", "r²SCAN single point (45 atoms, 6×6×6 k-mesh): 49 s on 16 vCPUs (AMD EPYC).", "Together these used 27 vCPU-minutes."]}}